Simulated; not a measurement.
{"formula": "C9H12N8", "space_group": "P-1", "property": "refractive index and optical absorption", "method": {"name": "r²SCAN+rVV10 by independent particles, moved to HSE06's gap, without excitons, local fields, phonons or spin–orbit coupling", "program": "dft", "known_error": "In our tests on three crystals of molecules or rare-gas atoms the refractive index was 6 to 9% too high, partly because their relaxed cells are denser than the measured ones."}, "notes": ["Local fields, which are strong in a molecule or a molecular ion, would lower the index most along its bonds, and can halve the birefringence.", "The onsets rest on HSE06's gap, which is too narrow in such crystals, and leave out excitons, which lower a real edge and so take back much of that error, or reverse it. In our two tests, that gap lay 0.3 and 0.4 eV above the measured edge of absorption.", "The remaining notes are on the crystal's structure and ground state.", "In a crystal of molecules, the gap in r²SCAN+rVV10 was typically 35 to 45% narrower than by G₀W₀ in our tests."], "structure": {"cell": {"a": 6.766, "b": 7.244, "c": 11.964, "alpha": 85.8, "beta": 78.97, "gamma": 64.12}, "sites": [["C", "2i", 0.0282, 0.1199, 0.2456], ["C", "2i", 0.0773, 0.6528, 0.7539], ["C", "2i", 0.112, 1.0011, 0.3352], ["C", "2i", 0.1421, 0.8136, 0.1405], ["C", "2i", 0.2146, 0.7871, 0.3217], ["C", "2i", 0.2302, 0.5437, 0.0248], ["C", "2i", 0.2986, 0.1758, 0.6139], ["C", "2i", 0.31, 0.6539, 0.4164], ["C", "2i", 0.424, 0.9779, 0.7685], ["H", "2i", 0.0175, 0.8942, 0.9199], ["H", "2i", -0.0178, 0.5958, 0.8196], ["H", "2i", 0.0849, 0.5932, 0.6715], ["H", "2i", 0.1075, 0.0724, 0.4126], ["H", "2i", 0.2114, 0.5694, 0.4498], ["H", "2i", 0.2454, 0.592, 0.7736], ["H", "2i", 0.3115, 0.7442, 0.4848], ["H", "2i", 0.3519, 0.1243, 0.9182], ["H", "2i", 0.4002, 0.3342, 0.2439], ["H", "2i", 0.4234, 0.2071, 0.3722], ["H", "2i", 0.4801, 0.5413, 0.3854], ["H", "2i", 0.5053, 0.8558, 0.9224], ["N", "2i", 0.0466, 0.0221, 0.1494], ["N", "2i", 0.1407, 0.7404, 0.0411], ["N", "2i", 0.2292, 0.6946, 0.2258], ["N", "2i", 0.258, 0.2186, 0.5217], ["N", "2i", 0.3039, 0.3699, 0.0005], ["N", "2i", 0.3262, 0.1581, 0.7185], ["N", "2i", 0.4179, 0.984, 0.88], ["N", "2i", 0.4817, 0.2041, 0.2863]], "relaxed_in": "r²SCAN+rVV10", "starting_structure": "a measured one from the Crystallography Open Database"}, "values": {"refractive_index_at_long_wavelengths": 1.79, "electronic_permittivity": 3.19, "refractive_index_at_589_nm": 1.83, "refractive_index_at_589_nm_by_polarisation": {"at 19° from a": 1.53, "at 32° from b": 1.95, "at 16° from c": 1.99}, "birefringence_at_long_wavelengths": 0.416, "birefringence_at_589_nm": 0.461, "abbe_number": 23, "onset_of_direct_absorption_at_1_per_μm_eV": 4.07, "onset_above_band_gap_eV": 0.07, "onset_of_direct_absorption_at_10_per_μm_eV": 4.15, "direct_absorption_at_589_nm_per_μm": 0, "efficiency_of_an_ideal_solar_cell_0.5_μm_thick_by_direct_absorption_percent": 0.0}, "ground_state": {"method": "r²SCAN+rVV10", "program": "dft", "energy_above_hull_meV_per_atom": 140, "magnetic_order": "none"}, "notes_on_the_results": {"notes": ["Every transition is moved up by 0.86 eV, which makes the least direct gap 4.06 eV, as in HSE06. The band gap in HSE06 is 4.00 eV, and without phonons nothing is absorbed between the two.", "The transition across r²SCAN+rVV10's least direct gap, at Γ, is forbidden or nearly so: its Kane energy 2|p|²/m is under 0.01 eV. The first transition at that point whose mean Kane energy is 1 eV or more lies 0.99 eV higher. But absorption is strong just above that gap, so the transition across the least direct gap doesn't describe the edge.", "Some polarisation reaches 1 per μm at 4.06 eV, and at 4.18 eV all of them do, a spread of 0.12 eV. The first polarisation lies at 55° from a and the last at 4° from c, 83° apart.", "Up to 11 eV, the mean ε₂, smoothed by 0.1 eV, has 5 peaks, of which the lowest in energy and the most prominent are 1.3 at 4.3 eV, 3.1 at 5.2 eV, 5.5 at 6.1 eV and 3.0 at 7.6 eV.", "The remaining notes are on the crystal's structure and ground state.", "Its volume ends 8% smaller than in the measured structure from which it began. The calculation leaves out thermal and zero-point expansion."]}, "run_times": {"this_property": ["HSE06 single point with band energies (58 atoms, 12 k-points, bands at 7 k-points): 29 s on 16 vCPUs (AMD EPYC).", "r²SCAN+rVV10 single point with independent-particle optics (58 atoms, 32 k-points, 220 bands, k·p interpolation between the k-points): 23 s on 16 vCPUs (AMD EPYC).", "r²SCAN+rVV10 single point with independent-particle optics (58 atoms, 32 k-points, 1 k-point for the optics, 79 empty bands): 26 s on 16 vCPUs (AMD EPYC).", "Together these used 21 vCPU-minutes."]}}